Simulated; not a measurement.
{"formula": "ZnS", "space_group": "F-43m", "property": "the elastic constants, and the bulk, shear and Young's moduli, in HSE06+D3", "method": {"name": "small strains in HSE06, starting from the crystal as relaxed in HSE06+D3", "program": "dft", "run_in": "HSE06+D3", "as_run": ["The DFT code strained the relaxed crystal in HSE06+D3. Its stresses are corrected for a coarse k-mesh by runs of r²SCAN+rVV10."], "in_general": "The crystal is relaxed in HSE06, with D3 dispersion if its ground state is in HSE06+D3 or has layers, chains or molecules, and strained slightly along each independent direction, in its magnetic order. Each cell's atoms are relaxed on a coarse k-mesh, and r²SCAN's change of stress on a fine one corrects for that, except in magnetic, correlated or nearly gapless insulators. The moduli are Hill's means at 0 K. The DFT code relaxes the crystal and each strained cell's atoms, and gives the stresses. Our own scripts combine them and fit the constants."}, "notes": ["The DFT code strained the relaxed crystal in HSE06+D3. Its stresses are corrected for a coarse k-mesh by runs of r²SCAN+rVV10."], "values": {"bulk_modulus_in_HSE06+D3_in_GPa": 82, "shear_modulus_in_HSE06+D3_in_GPa": 35, "Young's_modulus_in_HSE06+D3_in_GPa": 92}, "structure": {"cell": {"a": 5.359}, "sites": [["Zn", "4a", 0, 0, 0], ["S", "4c", 0.25, 0.25, 0.25]], "relaxed_in": "HSE06+D3", "starting_structure": "a measured one from the Crystallography Open Database"}, "notes_on_the_results": {"notes": ["Elastic constants in GPa (atoms relaxed under strains of about 1%): C₁₁ = 109, C₁₂ = 68.2, C₄₄ = 49.6.", "A polycrystal, by Hill's mean: bulk modulus 82.0 GPa, shear modulus 34.9 GPa, Young's modulus 91.7 GPa, Poisson's ratio 0.31.", "Held at the hybrid's lattice and not its own, and with its atoms relaxed, r²SCAN+rVV10 gives a bulk modulus of 83.3 GPa and a shear modulus of 35.3 GPa."]}, "run_times": {"this_calculation": ["r²SCAN+rVV10 relaxation in a fixed cell for the elastic constants, 3 runs (2 atoms, 8×8×8 k-mesh): from 7 s (1 step) to 52 s (3 steps) on 4 vCPUs (Intel Xeon), summing to 91 s.", "HSE06+D3 relaxation in a fixed cell for the elastic constants, 2 runs (2 atoms, 5×5×5 k-mesh, 1 step): 10 to 11 s each on 16 vCPUs (Intel Xeon).", "r²SCAN+rVV10 single point for the elastic constants, 4 runs (2 atoms): from 3 s (5×5×5 k-mesh) to 4 s (8×8×8 k-mesh) on 4 vCPUs (Intel Xeon), summing to 14 s.", "Together these used 13 vCPU-minutes."]}}